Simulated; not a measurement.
{"fragment": "O", "formula": "O", "covered_by": "O*, 12 in the cell, or 10.7 a nm²", "face": "Mo(110)", "about": "Part of a network of reactions for the thermal atomic layer deposition of Mo on itself. The slab was cut from the crystal at rev-vdW-DF2's lattice (a = 3.149 Å), and is 6.7 Å thick, with its lowest 50% of atoms held. In rev-vdW-DF2's tests of this slab with Cl, CO and an adatom, a finer k-mesh than the energies' moved an energy of adsorption by up to 0.03 eV (1.5%), a wider cell (where the site was the same) by 0.02 eV (0.8%), and more held layers by 0.02 eV (0.9%), where the percentages are of those energies' mean size. ", "method": "Plane-wave PAW DFT in our DFT code. rev-vdW-DF2 made the structures and vibrations, from starts that learned potentials proposed, and r²SCAN+rVV10, optB88-vdW and RPBE are single points on those structures. optB88-vdW is close kin to rev-vdW-DF2, so their agreement shows little. RPBE has no dispersion, so it binds large fragments too weakly, to the slab and to each other. A star marks what is adsorbed. Energies are electronic, with no zero-point energy unless they say so. PET-MAD ran with D3 dispersion. The slab is Mo64, with its lowest 32 atoms held, in a cell of 1.12 nm² by 20 Å, with a dipole correction. Its k-mesh is 2×2 shifted for structures and 3×3 for energies, which are extrapolated from a Gaussian smearing of 0.2 eV. Each energy had a search for lower electronic states. rev-vdW-DF2's also tested for a magnet, and the other methods have spin only where it found one. In a bond or a structure the slab's atoms are marked (s) and the layer's (l), and z is from the slab's highest atom under the layer alone. Atoms count as bonded within 1.22 times the sum of their covalent radii plus 0.1 Å, and hollows of different stacking aren't told apart. Wavenumbers are with the slab held still, so by the reduced mass the stretch of a bond to one of its atoms is too low, by up to about half where that atom is much the lighter. The layer is held still too, so the stretch of a heavy atom's bond to one of its light atoms can be several times too low. The layer's copies are spectators, and whatever the equation names is added to them. Every structure has that same count, which stay whole on the slab but are arranged anew, and its energy is taken against the layer alone, as its own search arranged it, which needn't be the lowest way. What is added can squeeze the spectators into the rest of a small cell, which can cost more than on a wide face at this coverage. Only a metal atom that is added, bare or in a complex, may bond to spectators, and not if one of its ligands is their like. Any other bond to one counts as another species, and so as another step. Whether such a layer would form, or last at a process's temperature, isn't tested here.", "the_layer_alone_in_rev-vdW-DF2": {"copies_by_their_bonds": {"O to 3 Mo": 11, "O to 4 Mo": 1}}, "known_errors": ["Against 9 binding energies of H, O and small molecules on Ru, Rh and Ir, derived from measurements, the mean absolute error was 0.33 eV (29% of the mean size) in rev-vdW-DF2, 0.49 (43%) in r²SCAN+rVV10, 0.33 (29%) in optB88-vdW and 0.29 (25%) in RPBE. In rev-vdW-DF2, all of them were too strong. RPBE's error is mostly that of NH₃ and two alkanes, which it binds too weakly or not at all. In rev-vdW-DF2, 7 differences between them of over 0.2 eV (0.61 on average) were 25% off, and 100% had the right sign. So rev-vdW-DF2 missed our pass mark (0.2 eV and 25%, with differences under 50% off and 85% right in sign). Trends between faces are barely tested. No measured case had a halogen, a precursor or a large ligand, or was on Mo or a compound.", "That check is of clean faces. Among spectators only two values were checked, water's binding among O on Ru and CO's barrier to burning among O on Rh (with 0.44 of a layer, against the measured 0.5), and the mean absolute error was 0.18 eV (20% of the mean size) in rev-vdW-DF2, 0.33 (37%) in r²SCAN+rVV10, 0.18 (21%) in optB88-vdW and 0.27 (30%) in RPBE. These are too few for a pass.", "A lower arrangement may exist. A fragment that is no step's reactant has seldom had such a start.", "Of 161 random states and tops on covered faces, a search twice as long from another seed found one lower by over 0.1 eV for 29 (18%), by 1.12 eV at most, and only a higher one for 25. It found one for 1 of the 2 that had none.", "In 14 random cases with no spin in the narrower cells, VASP's r²SCAN+rVV10 gave the saddles' heights over their two ends within 0.008 eV of this program's on average (1.0% of their mean size), and 0.04 eV at worst."], "search": "The learned potential PET-MAD relaxed 56 starts, and then 32 changes to the lowest. Another learned potential relaxed the lowest again. DFT relaxed 5 of the proposed structures.", "reaction": "H2O(g) → O* + H2(g)", "its_energy_eV": {"covered": {"rev-vdW-DF2": -1.35, "r²SCAN+rVV10": -1.43, "optB88-vdW": -1.37, "RPBE": -0.9, "range": "0.53 eV, 42% of their mean size (0.08 eV without RPBE)", "signs": "agree"}, "clean": {"rev-vdW-DF2": -1.82, "r²SCAN+rVV10": -1.92, "optB88-vdW": -1.91, "RPBE": -1.41}}, "rise_from_the_clean_face_eV": {"rev-vdW-DF2": 0.47, "r²SCAN+rVV10": 0.48, "optB88-vdW": 0.54, "RPBE": 0.51, "range": "0.07 eV, 14% of their mean size (0.07 eV without RPBE)", "signs": "agree"}, "in_rev-vdW-DF2": {"bonded": "O to 3 Mo", "bonded_on_the_clean_face": "O to 3 Mo", "bonds_to_the_slab_Å": {"O1–Mo(s)": [1.98, 2.07, 2.07]}, "bader_charge_e": -1.01, "work_function_eV": {"the_layer_alone": 5.94, "with_it": 6.23}, "wavenumbers_cm-1": "361 394 557", "to_the_nearest_spectators_Å": ["O1–O(l) 2.82", "O1–O(l) 2.84", "O1–O(l) 3.18"], "structure_Å": "O1 0.00 0.00 1.06; Mo(s) -0.35 -1.70 -0.07; Mo(s) -1.21 0.87 -0.24; Mo(s) 1.49 0.91 -0.06; O(l) 2.82 -0.04 1.11; O(l) 0.99 -2.66 1.06; O(l) 1.92 2.54 1.09"}, "run_times": ["a search for a fragment's layers with the learned potential PET-MAD (89 atoms): 1,288 s on 16 vCPUs (AMD EPYC).", "anneals by molecular dynamics, and relaxations with a learned potential, and not DFT (76 atoms): 125 s on one shared H100.", "relaxations with a learned potential, and not DFT, 2 runs (76 to 77 atoms): 2 s each on one shared H100.", "rev-vdW-DF2 relaxation of a slab in our DFT code, 10 runs (76 to 77 atoms): 35 to 123 s each on 16 vCPUs (AMD EPYC).", "rev-vdW-DF2 single point on a slab in our DFT code, with a search for lower electronic states, 4 runs (76 to 77 atoms): 17 to 447 s each on 16 vCPUs (AMD EPYC, Intel Xeon).", "a search for a fragment's poses with the learned potential PET-MAD (65 atoms): 39 s on 16 vCPUs (AMD EPYC).", "a search for a fragment's poses among spectators with the learned potential PET-MAD (77 atoms): 138 s on 16 vCPUs (AMD EPYC).", "r²SCAN+rVV10 single point on a slab in our DFT code, with a search for lower electronic states, 2 runs (76 to 77 atoms): 134 to 199 s each on 16 vCPUs (AMD EPYC).", "optB88-vdW single point on a slab in our DFT code, with a search for lower electronic states, 2 runs (76 to 77 atoms): 35 to 40 s each on 16 vCPUs (AMD EPYC).", "RPBE single point on a slab in our DFT code, with a search for lower electronic states, 2 runs (76 to 77 atoms): 26 to 38 s each on 16 vCPUs (AMD EPYC).", "rev-vdW-DF2 force constants of an adsorbate by finite differences in our DFT code (77 atoms): 81 s on 16 vCPUs (AMD EPYC)."]}